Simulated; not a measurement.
{"series": "A metal's adatom takes a ligand from the terrace and desorbs (the metal and its face: Au on Au(111); the element that it takes: Cl; its other ligands, which are O atoms: 0; the atoms of that element on the cell's terrace: 6)", "what_changes": "the atoms of that element that it already has", "about": "These values are gathered from the members' own records, and the series may have further members that aren't given here. A pair of members is compared in the methods that have both. The methods disagree on it if two put it in opposite orders, each by more than any stated margin, and it's otherwise too close to tell if one is within that margin. Signs are counted likewise. A percentage is null where the mean size is within the margin. Agreement between methods doesn't show that they're right.", "quantities": [{"quantity": "the barrier to the ligand's uptake, from the lowest earlier minimum, in eV", "methods_and_checks": ["Plane-wave PAW DFT on slabs in the DFT code, with no zero-point terms. A learned potential proposed the structures, r²SCAN+rVV10 converged them, and any other method is a single point on those. This sort of step hasn't been checked against measurements. In a related check of 14 measured bonds of H, O, Cl and I atoms to metals, r²SCAN+rVV10 overbound by a mean 12% (28% in the four with a halogen), where RPBE erred by 5%. RPBE has no dispersion term, so can put a state that dispersion binds, as it does a large adsorbed molecule, far too high. The methods' agreement is therefore also counted without it. Each member's path starts from just one arrangement. So a difference of several tenths of an eV, or as much as a barrier itself, may only reflect the side from which the ligand comes, or a missed path."], "members": [{"member": "1", "note": "Its own record lists a doubt.", "r²SCAN+rVV10": 0.13, "rev-vdW-DF2": 0.17, "RPBE": 0.32}, {"member": "2", "note": "Its own record lists a doubt. Its saddle is very loose, or another motion's.", "r²SCAN+rVV10": 0.91, "rev-vdW-DF2": 0.78, "RPBE": 0.57}], "agreement": {"margin": 0.03, "all methods but RPBE": {"on_each_member's_sign": {"agree": 2, "disagree": 0}, "on_each_pair's_order": {"agree": 1, "disagree": 0}}, "all methods": {"on_each_member's_sign": {"agree": 2, "disagree": 0}, "on_each_pair's_order": {"agree": 1, "disagree": 0}}, "rev-vdW-DF2 against r²SCAN+rVV10": {"on_each_member's_sign": {"agree": 2, "disagree": 0}, "on_each_pair's_order": {"agree": 1, "disagree": 0}, "mean_difference": -0.045, "mean_absolute_difference_as_percent_of_the_mean_size": 16.3, "mean_absolute_difference_in_changes_between_members_as_percent_of_their_mean_size": 21.8}, "RPBE against r²SCAN+rVV10": {"on_each_member's_sign": {"agree": 2, "disagree": 0}, "on_each_pair's_order": {"agree": 1, "disagree": 0}, "mean_difference": -0.075, "mean_absolute_difference_as_percent_of_the_mean_size": 51.0, "mean_absolute_difference_in_changes_between_members_as_percent_of_their_mean_size": 67.9}}}, {"quantity": "the reaction energy of the ligand's uptake, to the lowest adsorbed product found, in eV", "methods_and_checks": ["Plane-wave PAW DFT on slabs in the DFT code, with no zero-point terms. A learned potential proposed the structures, r²SCAN+rVV10 converged them, and any other method is a single point on those. This sort of step hasn't been checked against measurements. In a related check of 14 measured bonds of H, O, Cl and I atoms to metals, r²SCAN+rVV10 overbound by a mean 12% (28% in the four with a halogen), where RPBE erred by 5%. RPBE has no dispersion term, so can put a state that dispersion binds, as it does a large adsorbed molecule, far too high. The methods' agreement is therefore also counted without it."], "members": [{"member": "1", "note": "Its own record lists a doubt.", "r²SCAN+rVV10": -0.82, "rev-vdW-DF2": -0.76, "RPBE": -0.62}, {"member": "2", "note": "Its own record lists a doubt.", "r²SCAN+rVV10": 0.73, "rev-vdW-DF2": 0.59, "RPBE": 0.2}], "agreement": {"margin": 0.03, "all methods but RPBE": {"on_each_member's_sign": {"agree": 2, "disagree": 0}, "on_each_pair's_order": {"agree": 1, "disagree": 0}}, "all methods": {"on_each_member's_sign": {"agree": 2, "disagree": 0}, "on_each_pair's_order": {"agree": 1, "disagree": 0}}, "rev-vdW-DF2 against r²SCAN+rVV10": {"on_each_member's_sign": {"agree": 2, "disagree": 0}, "on_each_pair's_order": {"agree": 1, "disagree": 0}, "mean_difference": -0.04, "mean_absolute_difference_as_percent_of_the_mean_size": 12.9, "mean_absolute_difference_in_changes_between_members_as_percent_of_their_mean_size": 12.9}, "RPBE against r²SCAN+rVV10": {"on_each_member's_sign": {"agree": 2, "disagree": 0}, "on_each_pair's_order": {"agree": 1, "disagree": 0}, "mean_difference": -0.165, "mean_absolute_difference_as_percent_of_the_mean_size": 47.1, "mean_absolute_difference_in_changes_between_members_as_percent_of_their_mean_size": 47.1}}}, {"quantity": "the desorption energy of the lowest adsorbed product found, in eV", "methods_and_checks": ["Plane-wave PAW DFT on slabs in the DFT code, with no zero-point terms. A learned potential proposed the structures, r²SCAN+rVV10 converged them, and any other method is a single point on those. This sort of step hasn't been checked against measurements. In a related check of 14 measured bonds of H, O, Cl and I atoms to metals, r²SCAN+rVV10 overbound by a mean 12% (28% in the four with a halogen), where RPBE erred by 5%. RPBE has no dispersion term, so can put a state that dispersion binds, as it does a large adsorbed molecule, far too high. The methods' agreement is therefore also counted without it."], "members": [{"member": "1", "note": "Its own record lists a doubt.", "r²SCAN+rVV10": 2.94, "rev-vdW-DF2": 2.5, "RPBE": 1.14}, {"member": "2", "note": "Its own record lists a doubt.", "r²SCAN+rVV10": 2.86, "rev-vdW-DF2": 2.44, "RPBE": 0.93}], "agreement": {"margin": 0.03, "all methods but RPBE": {"on_each_member's_sign": {"agree": 2, "disagree": 0}, "on_each_pair's_order": {"agree": 1, "disagree": 0}}, "all methods": {"on_each_member's_sign": {"agree": 2, "disagree": 0}, "on_each_pair's_order": {"agree": 1, "disagree": 0}}, "rev-vdW-DF2 against r²SCAN+rVV10": {"on_each_member's_sign": {"agree": 2, "disagree": 0}, "on_each_pair's_order": {"agree": 1, "disagree": 0}, "mean_difference": -0.43, "mean_absolute_difference_as_percent_of_the_mean_size": 14.8, "mean_absolute_difference_in_changes_between_members_as_percent_of_their_mean_size": 25.0}, "RPBE against r²SCAN+rVV10": {"on_each_member's_sign": {"agree": 2, "disagree": 0}, "on_each_pair's_order": {"agree": 1, "disagree": 0}, "mean_difference": -1.86, "mean_absolute_difference_as_percent_of_the_mean_size": 64.3, "mean_absolute_difference_in_changes_between_members_as_percent_of_their_mean_size": 162.5}}}, {"quantity": "the reaction energy, to the product in the gas, in eV", "methods_and_checks": ["Plane-wave PAW DFT on slabs in the DFT code, with no zero-point terms. A learned potential proposed the structures, r²SCAN+rVV10 converged them, and any other method is a single point on those. This sort of step hasn't been checked against measurements. In a related check of 14 measured bonds of H, O, Cl and I atoms to metals, r²SCAN+rVV10 overbound by a mean 12% (28% in the four with a halogen), where RPBE erred by 5%. RPBE has no dispersion term, so can put a state that dispersion binds, as it does a large adsorbed molecule, far too high. The methods' agreement is therefore also counted without it."], "members": [{"member": "1", "note": "Its own record lists a doubt.", "r²SCAN+rVV10": 2.12, "rev-vdW-DF2": 1.74, "RPBE": 0.52}, {"member": "2", "note": "Its own record lists a doubt.", "r²SCAN+rVV10": 3.59, "rev-vdW-DF2": 3.03, "RPBE": 1.13}], "agreement": {"margin": 0.03, "all methods but RPBE": {"on_each_member's_sign": {"agree": 2, "disagree": 0}, "on_each_pair's_order": {"agree": 1, "disagree": 0}}, "all methods": {"on_each_member's_sign": {"agree": 2, "disagree": 0}, "on_each_pair's_order": {"agree": 1, "disagree": 0}}, "rev-vdW-DF2 against r²SCAN+rVV10": {"on_each_member's_sign": {"agree": 2, "disagree": 0}, "on_each_pair's_order": {"agree": 1, "disagree": 0}, "mean_difference": -0.47, "mean_absolute_difference_as_percent_of_the_mean_size": 16.5, "mean_absolute_difference_in_changes_between_members_as_percent_of_their_mean_size": 12.2}, "RPBE against r²SCAN+rVV10": {"on_each_member's_sign": {"agree": 2, "disagree": 0}, "on_each_pair's_order": {"agree": 1, "disagree": 0}, "mean_difference": -2.03, "mean_absolute_difference_as_percent_of_the_mean_size": 71.1, "mean_absolute_difference_in_changes_between_members_as_percent_of_their_mean_size": 58.5}}}]}